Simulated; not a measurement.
{"formula": "Ag6Zn3In", "space_group": "P2_1/m", "property": "orbital make-up of the electronic states", "method": {"name": "r²SCAN, with Löwdin's projections of the states", "program": "our DFT code", "known_error": "In our tests on 61 crystals, our DFT code and VASP agreed within 0.05 eV on a centre and 1 point on a share nine times in ten, but another choice of orbitals often changes a share by 10 to 60% of itself, and typically moves a centre by 0.1 eV, or by 0.3 for an early metal's d and 0.7 for a metal's p."}, "notes": ["Our DFT code projects the states on free atoms' orbitals, made orthogonal by Löwdin's method, and our own script averages over energy, so counts and shares are approximate.", "A shell's centre is the mean energy of the middle 80% of its filled states, over all its element's atoms, and its marks are the means around their 10% and 90% points. Its count includes its share of the bonds, so a formally empty shell has one too.", "In our tests against measurement (in arXiv:1505.05245 and arXiv:2007.11150), r²SCAN put the d states of Zn and Cd 1.6 to 3.2 eV too high.", "Energies are from the Fermi level, and states are counted down to −12 eV, or −17 for Zn 3d, In 5s and In 5p. A shell may have gaps between its marks, so its centre is a mean and needn't be a level. Weight in a distant band can pull a mark far out, and the centre too.", "Densities of states are of both spins, and are converged to about 5%, except beside narrow peaks and in dips. Those at the Fermi level are averaged over about 0.1 eV, so beside a steep edge they take in its tail.", "These states are calculated without spin–orbit coupling, which would split In 5p."], "caution": "Some of these results are doubtful; see the notes after them.", "values": {"filled_shells": {"Ag 4d": {"electrons_per_atom": 9.8, "centre_eV": -5.26, "lower_mark_eV": -6.6, "upper_mark_eV": -4.1}, "Zn 3d": {"electrons_per_atom": 10.0, "centre_eV": -7.83, "lower_mark_eV": -8.1, "upper_mark_eV": -7.0}, "In 5s": {"electrons_per_atom": 1.3, "centre_eV": -5.9, "lower_mark_eV": -8.9, "upper_mark_eV": -1.2}, "In 5p": {"electrons_per_atom": 2.7, "centre_eV": -3.45, "lower_mark_eV": -7.2, "upper_mark_eV": -0.6}}, "states_at_the_fermi_level_per_eV_per_atom": 0.26, "mean_states_per_eV_per_atom_in_ranges_from_the_fermi_level": {"−1.5 to 0 eV": 0.28, "−0.3 to 0 eV": 0.25, "0 to 0.3 eV": 0.25, "0 to 1.5 eV": 0.24}, "shares_at_the_fermi_level_percent": {"In 5p": 17, "Ag 4d": 9, "In 5s": 4, "Zn 3d": 1, "the rest": 70}, "states_at_the_fermi_level_per_eV_per_atom_of_its_element": {"Ag 4d": 0.039, "Zn 3d": 0.005, "In 5s": 0.11, "In 5p": 0.43}}, "structure": {"cell": {"a": 8.43, "b": 4.292, "c": 9.314, "beta": 97.09}, "sites": [["Ag", "2e", 0.0377, 0.25, 0.3992], ["Ag", "2e", 0.2268, 0.25, 0.9785], ["Ag", "2e", 0.3393, 0.25, 0.2914], ["Ag", "2e", 0.4434, 0.25, 0.5904], ["Ag", "2e", 0.6711, 0.25, 0.2215], ["Ag", "2e", 0.8759, 0.25, 0.8057], ["Zn", "2e", 0.1501, 0.25, 0.6825], ["Zn", "2e", 0.751, 0.25, 0.5167], ["Zn", "2e", 0.9538, 0.25, 0.1044], ["In", "2e", 0.5585, 0.25, 0.8963]], "relaxed_in": "r²SCAN", "starting_structure": "a calculated one from the Alexandria database"}, "ground_state": {"method": "r²SCAN", "program": "our DFT code", "energy_above_hull_meV_per_atom": 27, "magnetic_order": "none"}, "notes_on_the_results": {"notes": ["Within 1.5 eV of the Fermi level the density of states, per eV and atom and averaged over about 0.1 eV, is highest (0.30) at −1.25 eV. Within 1.5 eV of the Fermi level it is lowest (0.22) at +0.55 eV.", "The rest of the states lies in shells that aren't named, such as most elements' outer s, or in no orbital, as between the atoms. At the Fermi level it is so large that the named shells are a poor description. Most metals' empty p shells aren't projected on, so their neighbours' counts and shares take in part of that weight."]}, "run_times": {"this_property": ["Our DFT code, r²SCAN single point with density of states (20 atoms, 160 k-points, 840-point k-mesh for the density of states): 78 s on 16 vCPUs (AMD EPYC)."]}}